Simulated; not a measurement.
{"fragment": "SiHCl2", "formula": "SiHCl2", "covered_by": "acac*, 3 in the cell, or 1.9 a nm²", "abbreviations": {"acac": "acetylacetonate, C5H7O2"}, "face": "NiSi(111)", "about": "Part of a network of reactions for the thermal atomic layer deposition of NiSi on itself. The slab was cut from the crystal at rev-vdW-DF2's lattice (a = 5.156, b = 3.364, c = 5.600 Å), and is 8.2 Å thick, with its lowest 57% of atoms held and Ni and Si outermost. In rev-vdW-DF2 it had the lowest surface energy, by only 1 to 3%, of 39 endings of 9 low-index faces that aren't polar, each in its smallest cell, at chemical potentials midway between those of the film's equilibria with its two neighbouring solids. In rev-vdW-DF2's tests of this slab with Cl, CO and an adatom, a finer k-mesh than the energies' moved an energy of adsorption by up to 0.01 eV (0.8%), a wider cell (where the site was the same) by 0.009 eV (0.7%), and more held layers by 0.03 eV (2.3%), where the percentages are of those energies' mean size.", "method": "Plane-wave PAW DFT in our DFT code. rev-vdW-DF2 made the structures and vibrations, from starts that learned potentials proposed, and r²SCAN+rVV10, optB88-vdW and RPBE are single points on those structures. optB88-vdW is close kin to rev-vdW-DF2, so their agreement shows little. RPBE has no dispersion, so it binds large fragments too weakly, to the slab and to each other. A star marks what is adsorbed. Energies are electronic, with no zero-point energy unless they say so. PET-MAD ran with D3 dispersion. The slab is Ni56Si64, with its lowest 68 atoms held, in a cell of 1.54 nm² by 25 Å, with a dipole correction. Its k-mesh is 2×2 shifted for structures and 3×3 shifted for energies, which are extrapolated from a Gaussian smearing of 0.2 eV. Each energy had a search for lower electronic states. rev-vdW-DF2's also tested for a magnet, and the other methods have spin only where it found one. In a bond or a structure the slab's atoms are marked (s) and the layer's (l), and z is from the slab's highest atom under the layer alone. Atoms count as bonded within 1.22 times the sum of their covalent radii plus 0.1 Å, and hollows of different stacking aren't told apart. Wavenumbers are with the slab held still, so by the reduced mass the stretch of a bond to one of its atoms is too low, by up to about half where that atom is much the lighter. The layer is held still too, so the stretch of a heavy atom's bond to one of its light atoms can be several times too low. The layer's copies are spectators, and whatever the equation names is added to them. Every structure has that same count, which stay whole on the slab but are arranged anew, and its energy is taken against the layer alone, as its own search arranged it, which needn't be the lowest way. What is added can squeeze the spectators into the rest of a small cell, which can cost more than on a wide face at this coverage. Only a metal atom that is added, bare or in a complex, may bond to spectators, and not if one of its ligands is their like. Any other bond to one counts as another species, and so as another step. Whether such a layer would form, or last at a process's temperature, isn't tested here.", "the_layer_alone_in_rev-vdW-DF2": {"copies_by_their_bonds": {"C to 1 Ni; C to 1 Si; O to 1 Si (×2)": 2, "C to 1 Si (×2); O to 1 Ni; O to 1 Si": 1}}, "known_errors": ["Against 9 binding energies of H, O and small molecules on Ru, Rh and Ir, derived from measurements, the mean absolute error was 0.33 eV (29% of the mean size) in rev-vdW-DF2, 0.49 (43%) in r²SCAN+rVV10, 0.33 (29%) in optB88-vdW and 0.29 (25%) in RPBE. In rev-vdW-DF2, all of them were too strong. RPBE's error is mostly that of NH₃ and two alkanes, which it binds too weakly or not at all. In rev-vdW-DF2, 7 differences between them of over 0.2 eV (0.61 on average) were 25% off, and 100% had the right sign. So rev-vdW-DF2 missed our pass mark (0.2 eV and 25%, with differences under 50% off and 85% right in sign). Trends between faces are barely tested. No measured case had a halogen, a precursor or a large ligand, or was on Mo or a compound.", "That check is of clean faces. Among spectators only two values were checked, water's binding among O on Ru and CO's barrier to burning among O on Rh (with 0.44 of a layer, against the measured 0.5), and the mean absolute error was 0.18 eV (20% of the mean size) in rev-vdW-DF2, 0.33 (37%) in r²SCAN+rVV10, 0.18 (21%) in optB88-vdW and 0.27 (30%) in RPBE. These are too few for a pass.", "A lower arrangement may exist. A fragment that is no step's reactant has seldom had such a start.", "Of 161 random states and tops on covered faces, a search twice as long from another seed found one lower by over 0.1 eV for 29 (18%), by 1.12 eV at most, and only a higher one for 25. It found one for 1 of the 2 that had none.", "In 14 random cases with no spin in the narrower cells, VASP's r²SCAN+rVV10 gave the saddles' heights over their two ends within 0.008 eV of this program's on average (1.0% of their mean size), and 0.04 eV at worst."], "search": "The learned potential PET-MAD relaxed 64 starts, and then 32 changes to the lowest. Some were set aside, as it broke up (6 starts); it bonded to a spectator (4 starts). Another learned potential relaxed the lowest again. DFT relaxed 4 of the proposed structures.", "reaction": "2 HCl(g) + SiH4(g) → SiHCl2* + 2.5 H2(g)", "its_energy_eV": {"covered": {"rev-vdW-DF2": -2.53, "r²SCAN+rVV10": -2.67, "optB88-vdW": -2.67, "RPBE": -1.49, "range": "1.18 eV, 50% of their mean size (0.14 eV without RPBE)", "signs": "agree"}, "clean": {"rev-vdW-DF2": -2.65, "r²SCAN+rVV10": -2.81, "optB88-vdW": -2.76, "RPBE": -1.89}}, "rise_from_the_clean_face_eV": {"rev-vdW-DF2": 0.12, "r²SCAN+rVV10": 0.14, "optB88-vdW": 0.09, "RPBE": 0.4, "range": "0.31 eV, 165% of their mean size (0.05 eV without RPBE)", "signs": "agree"}, "in_rev-vdW-DF2": {"bonded": "Si to 1 Si", "bonded_on_the_clean_face": "Si to 1 Si", "bonds_to_the_slab_Å": {"Si2–Si(s)": [2.39]}, "own_bonds_Å": {"Cl1–Si2": 2.1, "Si2–H3": 1.49, "Si2–Cl4": 2.1}, "bader_charge_e": -0.27, "bader_charges_e": {"Cl1": -0.75, "Si2": 1.84, "H3": -0.62, "Cl4": -0.75}, "work_function_eV": {"the_layer_alone": 3.85, "with_it": 4.12}, "wavenumbers_cm-1": "40 64 77 102 110 188 256 466 489 688 774 2160", "to_the_nearest_spectators_Å": ["Si2–H(l) 2.75", "Cl1–H(l) 2.86", "Cl1–H(l) 3.22"], "structure_Å": "Cl1 0.00 0.00 3.56; Si2 -1.47 0.78 2.28; H3 -1.66 2.20 2.70; Cl4 -3.24 -0.14 2.93; Si(s) -0.74 0.38 0.04; H(l) 0.62 2.48 2.89; H(l) 1.24 -2.14 2.13; H(l) -1.04 -2.90 2.62"}, "notes": ["Some of the clean face's values are from a cell of another width."], "run_times": ["a search for a fragment's layers with the learned potential PET-MAD (190 atoms): 1,984 s on 16 vCPUs (AMD EPYC).", "anneals by molecular dynamics, and relaxations with a learned potential, and not DFT (162 atoms): 159 s on one shared H100.", "relaxations with a learned potential, and not DFT, 2 runs (162 to 166 atoms): 2 s each on one shared H100.", "rev-vdW-DF2 relaxation of a slab in our DFT code, 8 runs (162 to 166 atoms): 160 to 1,050 s each on 16 vCPUs (AMD EPYC, Intel Xeon).", "rev-vdW-DF2 single point on a slab in our DFT code, with a search for lower electronic states, 4 runs (162 to 166 atoms): 59 to 921 s each on 16 vCPUs (AMD EPYC).", "a search for a fragment's poses with the learned potential PET-MAD (124 atoms): 764 s on 16 vCPUs (Intel Xeon).", "a search for a fragment's poses among spectators with the learned potential PET-MAD (166 atoms): 877 s on 16 vCPUs (AMD EPYC).", "r²SCAN+rVV10 single point on a slab in our DFT code, with a search for lower electronic states, 2 runs (162 to 166 atoms): 350 to 489 s each on 16 vCPUs (AMD EPYC).", "optB88-vdW single point on a slab in our DFT code, with a search for lower electronic states, 2 runs (162 to 166 atoms): 77 to 325 s each on 16 vCPUs (AMD EPYC, Intel Xeon).", "RPBE single point on a slab in our DFT code, with a search for lower electronic states, 2 runs (162 to 166 atoms): 61 to 109 s each on 16 vCPUs (AMD EPYC).", "rev-vdW-DF2 force constants of an adsorbate by finite differences in our DFT code (166 atoms): 904 s on 16 vCPUs (AMD EPYC)."]}